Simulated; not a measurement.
{"formula": "SrVO3", "space_group": "P-1", "property": "refractive index and optical absorption", "method": {"name": "r²SCAN+U by independent particles, moved to HSE06's gap, without excitons, local fields, phonons or spin–orbit coupling", "program": "dft", "known_error": "We have no test on magnets, and in our tests on 54 other crystals with direct gaps over 1.2 eV, it missed the refractive index measured below the gap by 3% on average."}, "notes": ["In a magnet one shift for all transitions is crude, and those within an ion's own shell, which colour many such crystals, are missing.", "The onsets share the error of HSE06's gap. In our tests on seven magnetic oxides of Ti or V, HSE06's gap was 0.9 to 2.2 eV wider than the measured one.", "The remaining notes are on the crystal's structure and ground state.", "r²SCAN+U can choose the wrong magnetic order, or give one to a crystal that really has none.", "A U can give moments to a compound with one d electron that really has none, as it does the metal SrVO₃, and VO₂, whose ions really pair."], "caution": "The crystal's structure or ground state is in some doubt; see the notes after the results.", "structure": {"cell": {"a": 5.158, "b": 5.398, "c": 5.732, "alpha": 112.85, "beta": 99.1, "gamma": 91.74}, "sites": [["Sr", "2i", 0.2283, 0.331, 0.1823], ["V", "2i", 0.2568, 0.9654, 0.5841], ["O", "2i", 0.0071, 0.7716, 0.2935], ["O", "2i", 0.2575, 0.8563, 0.8266], ["O", "2i", 0.4653, 0.2469, 0.5717]], "relaxed_in": "r²SCAN+U (U = 1 eV on V)", "starting_structure": "a calculated one from the Alexandria database"}, "values": {"refractive_index_at_long_wavelengths": 1.93, "electronic_permittivity": 3.72, "refractive_index_at_589_nm": 1.98, "refractive_index_at_589_nm_by_polarisation": {"at 39° from b": 1.88, "at 20° from a": 1.98, "at 20° from c": 2.06}, "birefringence_at_long_wavelengths": 0.161, "birefringence_at_589_nm": 0.178, "abbe_number": 27, "onset_of_direct_absorption_at_1_per_μm_eV": 3.34, "onset_above_band_gap_eV": 0.08, "onset_of_direct_absorption_at_10_per_μm_eV": 5.36, "direct_absorption_at_589_nm_per_μm": 0, "efficiency_of_an_ideal_solar_cell_0.5_μm_thick_by_direct_absorption_percent": 1.7}, "ground_state": {"method": "r²SCAN+U", "program": "dft", "energy_above_hull_meV_per_atom": 80, "magnetic_order": "antiferromagnetic"}, "notes_on_the_results": {"notes": ["Every transition is moved up by 1.57 eV, which makes the least direct gap 3.26 eV, as in HSE06. That is also its band gap.", "The transition across r²SCAN+U's least direct gap is weak: its Kane energy 2|p|²/m is 0.01 eV, as a mean over polarisations. No transition at that point up to 3.0 eV higher has a mean Kane energy of 1 eV.", "Some polarisation reaches 1 per μm at 3.28 eV, and at 3.42 eV all of them do, a spread of 0.14 eV. The first polarisation lies at 14° from b and the last at 25° from c, 37° apart.", "Up to 10 eV, the mean ε₂, smoothed by 0.1 eV, has peaks of 0.39 at 3.5 eV, 0.71 at 4.3 eV and 5.5 at 8.8 eV.", "The remaining notes are on the crystal's structure and ground state.", "The crystal lies 80 meV per atom above another structure of this formula, one built by analogy with a form of CaVO₃, in space group Cmmm.", "Another structure of this formula, a measured one (COD 1512117) in space group Pm-3m, lies 68 meV per atom below the crystal.", "Against the structure on which the magnetic orders were first compared, the lowest one's relaxation strains the crystal by up to 1.4% and shifts atoms by up to 0.05 Å."]}, "run_times": {"this_property": ["HSE06 single point with band energies (20 atoms, 30 k-points, bands at 6 k-points, spin-polarised): 54 s on 16 vCPUs (AMD EPYC).", "r²SCAN+U single point with independent-particle optics (20 atoms, 144 k-points, 72-point k-mesh for the optics, 184 bands, k·p interpolation between the k-points, spin-polarised): 95 s on 16 vCPUs (AMD EPYC).", "r²SCAN+U single point with independent-particle optics (20 atoms, 144 k-points, 1 k-point for the optics, 69 empty bands, spin-polarised): 35 s on 16 vCPUs (AMD EPYC).", "Together these used 49 vCPU-minutes."]}}